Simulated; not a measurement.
{"material": "amorphous In₆₃Ga₂₇Zn₁₀ oxide", "nominal_atomic_percent": {"Ga": 11.02, "In": 25.71, "O": 59.18, "Zn": 4.08}, "how_its_cells_were_made": "The learned potential PET-MAD-S 1.6 cooled 6 melts of about 100 atoms (starting temperature 3100 to 3700 K) at 68 to 81 K/ps, with its pressure corrected to DFT's, to 45% of their starting temperature, and then to 300 K in a few ps. VASP, in r²SCAN+rVV10 without spin, then relaxed each glass's atoms and volume at 0 K. Springs kept the hot anions from pairing. So fast a quench leaves more disorder than a real glass has, and the composition may really crystallise or unmix.", "cells": 6, "density": {"method": "The volume that VASP's r²SCAN+rVV10 gave after the learned potential's quench.", "known_error": "It was 4% from the measured density (root mean square) in 45 oxide glasses and dense films.", "g_per_cm3": 6.42}, "thermal_conductivity": {"method": "Calculated by the harmonic theory of Allen and Feldman, in r²SCAN+rVV10 without spin, by our plane-wave PAW DFT code. That relaxed each cell's atoms again at its volume, to 0.003 eV/Å, and found its force constants by perturbation theory, at 500 eV and Γ. They were interpolated to 4×4×4 wavevectors, with the long-ranged forces of the Born charges. A mode's diffusivity sums its couplings to the others by the heat flux, and we gave that sum's delta function a Gaussian's standard deviation of 0.97 to 1 meV, which is four spacings of the lower half of the modes. The modes have Bose–Einstein statistics, and the structure is frozen at every temperature. Anharmonicity, the long free paths of sound waves, any electrons' heat and a film's interfaces are left out.", "known_error": "It usually reads low, and it failed its check on films. For about 55 bulk oxide glasses at room temperature, it gave a median 0.8 of the measured value, and 0.65 to 1.1 for eight in ten. About a quarter of those were measured as diffusivities, which we multiplied by our own heat capacities. For 19 oxide and nitride films the median was 0.8 too, but that range was 0.5 to 1.6, and it predicted the changes between one laboratory's films no better than assuming none. In–Zn and In–Ga–Zn oxides read 0.45 to 0.75, and no oxide of Hf or Zr could be checked. Other temperatures are nearly unchecked, and the cold values can be much lower still, as Si₃N₄'s was at 100 K.", "numerical_tests": "In tests on three to fourteen oxide cells each, other k-points, a higher cutoff or HSE06 moved the value at 300 K by under 2%. Twice the atoms moved Al₂O₃'s by 2%, and SiO₂'s by −1 ± 8%. VASP's force constants, with our own sum, agreed within 3% in two cells.", "at_300_k_w_per_m_k": 0.779, "its_standard_error_over_the_cells": 0.01, "by_cell_at_300_k_w_per_m_k": {"1": 0.778, "2": 0.826, "3": 0.758, "4": 0.787, "5": 0.764, "6": 0.76}, "thermal_diffusivity_at_300_k_mm2_per_s": 0.307, "by_temperature_w_per_m_k": {"100 K": 0.445, "150 K": 0.581, "200 K": 0.673, "250 K": 0.736, "300 K": 0.779, "400 K": 0.831, "500 K": 0.858, "600 K": 0.875}}, "minimum_thermal_conductivity": {"method": "Cahill and Pohl's formula, for comparison, with the speeds of sound from Voigt's averages of VASP's r²SCAN+rVV10 elastic constants. For those a learned potential proposed how the ions follow a strain.", "known_error": "For about 75 oxides and nitrides, the value at 300 K was a median 1.0 times the measured one, and 0.7 to 1.6 for eight in ten. Such cells' Young's moduli average about a fifth under the measured ones, so the speeds are probably a tenth low.", "longitudinal_and_transverse_speeds_km_per_s": [4.95, 2.53], "at_300_k_w_per_m_k": 0.91, "at_high_temperature_w_per_m_k": 1.0}, "thermodynamics": {"method": "Our harmonic sums over the same r²SCAN+rVV10 modes of our DFT code, at constant volume.", "known_error": "They weren't checked against measurements. They leave out anharmonicity, expansion, the glass transition and the configurational entropy.", "heat_capacity_j_per_g_k": {"100 K": 0.178, "150 K": 0.258, "200 K": 0.319, "250 K": 0.363, "300 K": 0.395, "400 K": 0.436, "500 K": 0.458, "600 K": 0.471}, "vibrational_entropy_at_300_k_j_per_k_and_mole_of_atoms": 21.7, "zero_point_energy_mev_per_atom": 62.7}, "vibrations": {"method": "Our sums over the same harmonic r²SCAN+rVV10 modes and Allen–Feldman diffusivities of our DFT code, with the cells pooled. A participation ratio is 1 where all atoms share a mode's energy equally.", "known_error": "They weren't checked against measurements. In four cells of various glasses, VASP's wavenumbers agreed within about 5 cm⁻¹ (root mean square). So small a cell describes the lowest band poorly, and overstates a localised mode's participation ratio.", "columns": ["per cent of the modes", "their mean diffusivity in mm²/s", "per cent of the conductivity at 300 K", "their mean participation ratio at Γ", "per cent of the infrared intensity at Γ, by the Born charges of every cell"], "by_wavenumber_per_cm": {"0 to 50": [1.8, 0.833, 6.4, 0.2, 0.5], "50 to 100": [9.2, 0.471, 17.9, 0.28, 1.2], "100 to 150": [12.3, 0.408, 20.2, 0.32, 2.2], "150 to 200": [9.8, 0.36, 13.9, 0.37, 3.9], "200 to 250": [8.7, 0.265, 8.7, 0.36, 5.4], "250 to 300": [7.2, 0.192, 5.0, 0.34, 8.6], "300 to 350": [6.9, 0.22, 5.2, 0.3, 11.1], "350 to 400": [6.4, 0.238, 4.9, 0.27, 12.6], "400 to 450": [6.2, 0.248, 4.6, 0.25, 17.1], "450 to 500": [6.1, 0.241, 4.0, 0.25, 10.9], "500 to 550": [6.4, 0.228, 3.7, 0.24, 9.3], "550 to 600": [6.0, 0.193, 2.6, 0.22, 5.9], "600 to 650": [5.2, 0.163, 1.8, 0.16, 5.1], "650 to 700": [3.9, 0.112, 0.8, 0.11, 3.2], "700 to 750": [2.7, 0.058, 0.3, 0.06, 2.0], "750 to 800": [1.2, 0.03, 0.1, 0.03, 1.1], "800 to 850": [0.1, 0.003, 0.0, 0.01, 0.1]}}, "dielectric_response": {"method": "Perturbation theory in r²SCAN+rVV10 by our DFT code, on a shifted 2×2×2 mesh, with the ions' part from the harmonic modes at Γ. One soft mode can dominate that part in a cell, so these are medians over every cell.", "known_error": "These weren't themselves checked against measurements. In 356 oxide cells both constants were a median 2% above those of a method in VASP, whose static constant erred by about 25% against measured oxides. That one was 1.6 to 1.8 times too high for five of nine films with much La or Zr, and only 0.4 to 0.6 of the four highest measured constants, those of Nb₂O₅, SrTa₂O₆, LaLuO₃ and a bismuth borate.", "electronic_dielectric_constant": 4.26, "static_dielectric_constant": 14.8, "mean_born_charges_e": {"Ga": 2.93, "In": 3.26, "O": -2.1, "Zn": 2.15}}, "run_times": ["r²SCAN+rVV10 relaxation, perturbation theory with a field and Allen–Feldman sums in our DFT code, 6 runs (98 to 103 atoms): 433 to 809 s each on 16 vCPUs (AMD EPYC)."]}